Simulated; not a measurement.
{"formula": "LaPt4ZnAl2", "space_group": "R-3m", "property": "relaxed structure and formation energy", "method": {"name": "r²SCAN", "program": "our DFT code", "known_error": "On alloys and other crystals with few anions or none in our tests, it missed measured formation enthalpies by 0.05 eV per atom and volumes by 1.5% on average. Its competing phases and elements may have used any of our builds. Put on one zero, their energies agreed within 0.13 meV per atom in nine of ten, but about one magnetic run in fifty ended in another state."}, "notes": ["A learned potential took the relaxation's first steps, and DFT finished it. No distortion of lower symmetry was looked for, except any that an order of spins or orbitals brings, so the crystal may be unstable against one.", "The values with spin–orbit coupling rest on a further run, with no atom moved. All the others leave it out. In our tests on six compounds, our DFT code and VASP differed by 0.01 eV per atom on average in the coupling's effect on the formation energy.", "The hull is built from a list of measured and predicted phases of these elements, in the same method. Most of those were relaxed by a learned potential and then loosely by DFT, which in a few left the potential's cell as it was.", "In our tests the cohesive energies of 22 transition metals missed by 0.4 eV per atom on average, and a compound carries its elements' errors in proportion.", "The states at the Fermi level are averaged over about 0.1 eV.", "A label such as Pt1 counts that element's sites, in the structure's order.", "The formation energy is relative to double hcp La, fcc Pt, hcp Zn and fcc Al.", "Our list of phases has no other structure of this formula, so none was compared."], "structure": {"cell": {"a": 4.26, "c": 26.914}, "sites": [["La", "3a", 0, 0, 0], ["Pt", "6c", 0, 0, 0.1348], ["Pt", "6c", 0, 0, 0.4057], ["Zn", "3b", 0, 0, 0.5], ["Al", "6c", 0, 0, 0.2356]], "relaxed_in": "r²SCAN", "before_relaxation": {"source": "a calculated one from the Alexandria database", "space_group": "R-3m", "cell": {"a": 4.288, "c": 27.039}, "sites": [["La", "3a", 0, 0, 0], ["Pt", "6c", 0, 0, 0.1342], ["Pt", "6c", 0, 0, 0.4046], ["Zn", "3b", 0, 0, 0.5], ["Al", "6c", 0, 0, 0.2365]]}}, "values": {"formation_energy_eV_per_atom": -1.039, "energy_above_hull_meV_per_atom": 33, "cohesive_energy_eV_per_atom": 5.45, "band_gap_eV": 0.0, "states_at_fermi_level_per_eV_per_atom": 0.35, "unenhanced_sommerfeld_coefficient_mJ_per_K2_per_mol_of_atoms": 0.84, "density_g_per_cm3": 12.23, "volume_Å3_per_atom": 17.63, "magnetic_order": "none", "formation_energy_with_spin_orbit_eV_per_atom": -1.006, "band_gap_with_spin_orbit_eV": 0.0, "states_at_fermi_level_with_spin_orbit_per_eV_per_atom": 0.36, "dimensions_of_bonding": 3, "is_polar": false, "nearest_neighbours_Å": {"Pt–Zn": 2.54, "Pt–Al": 2.55, "La–Pt": 3.14}, "neighbours": {"La": "6 Pt at 3.14 Å and 6 Al at 3.60 Å", "Pt1": "3 Zn at 2.61 Å, 4 Al (3 at 2.65 and 1 at 2.71 Å) and 6 Pt (3 at 2.98 and 3 at 3.00 Å)", "Pt2": "1 Zn at 2.54 Å, 3 Al at 2.55 Å, 3 Pt at 2.98 Å and 3 La at 3.14 Å", "Zn": "8 Pt (2 at 2.54 and 6 at 2.61 Å) [cube]", "Al": "7 Pt (3 at 2.55, 3 at 2.65 and 1 at 2.71 Å), 3 Zn at 3.08 Å and 3 La at 3.60 Å"}, "lowest_mixture_of_other_formulas": [{"formula": "LaPt4Al3", "space_group": "R-3m", "share_of_atoms": 0.5, "formation_energy_eV_per_atom": -1.171, "structure_is_by_analogy": true}, {"formula": "LaPt3Zn2", "space_group": "P6/mmm", "share_of_atoms": 0.375, "formation_energy_eV_per_atom": -0.927, "structure_is_by_analogy": true}, {"formula": "PtAl", "space_group": "P2_13", "share_of_atoms": 0.125, "formation_energy_eV_per_atom": -1.11, "structure_is_from": "the Materials Project"}], "energy_above_that_mixture_meV_per_atom": 33}, "notes_on_the_results": {"notes": ["No lower state came from starting with parallel spins."]}, "run_times": {"relaxation_and_ground_state": ["The learned potential PET-MAD, first guess at the structure, which DFT may not use (8 atoms): 12 s on 4 vCPUs (AMD EPYC).", "Our DFT code, r²SCAN single point, 5 runs (8 atoms): from 7 s (81 k-points, spin-polarised) to 14 s (722 k-points) on 4 vCPUs, summing to 51 s.", "Our DFT code, r²SCAN relaxation (8 atoms, 338 k-points, 5 steps): 10 s on 16 vCPUs (AMD EPYC).", "Our DFT code, r²SCAN single point with band energies (8 atoms, 392 k-points, bands at 180 k-points): 10 s on 16 vCPUs (AMD EPYC).", "Our DFT code, r²SCAN single point with density of states (8 atoms, 196 k-points, 1,568-point k-mesh for the density of states): 16 s on 4 vCPUs (AMD EPYC).", "Our DFT code, r²SCAN+SOC single point with density of states (8 atoms, 196 k-points, 1,568-point k-mesh for the density of states): 20 s on 16 vCPUs (AMD EPYC).", "Together these used 16 vCPU-minutes."]}}